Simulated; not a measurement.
{"formula": "MnO", "space_group": "Fm-3m", "property": "relaxed structure and ground state", "method": {"name": "r²SCAN", "program": "dft", "in_general": "The crystal is relaxed with density functional theory in a plane-wave PAW code, using r²SCAN, a meta-GGA functional, with spin. DFT starts from a learned potential's guess (PET-MAD or PET-OMat) where that lies near the starting structure, and from the starting structure too where the guess goes far. A few collinear magnetic orders are tried wherever a moment survives, and the relaxation keeps the starting symmetry unless such an order lowers it. All this is at 0 K, for perfectly ordered crystals, without zero-point energy, spin–orbit coupling, a Hubbard U or long-range dispersion forces."}, "structure": {"cell": {"a": 4.414}, "sites": [["Mn", "4a", 0, 0, 0], ["O", "4b", 0.5, 0.5, 0.5]], "relaxed_in": "r²SCAN", "starting_structure": "a measured one from the Crystallography Open Database", "before_relaxation": {"space_group": "Fm-3m", "cell": {"a": 4.446}, "sites": [["Mn", "4a", 0, 0, 0], ["O", "4b", 0.5, 0.5, 0.5]]}}, "values": {"volume_Å3_per_atom": 10.75, "density_g_per_cm3": 5.48, "formation_energy_eV_per_atom": -1.873, "cohesive_energy_eV_per_atom": 4.91, "band_gap_eV": 1.7, "least_direct_gap_eV": 2.33, "magnetic_order": "antiferromagnetic", "net_spin_moment_μB_per_formula_unit": 0.0, "largest_atomic_spin_moment_μB": 4.17}, "measured": ["Measured at an unlisted temperature: a = 4.446 Å (Zhang, Physics and Chemistry of Minerals, 1999; COD 9006658). The relaxed volume is 2.1% smaller."], "notes_on_the_results": {"notes": ["Relaxed MnO: space group Fm-3m, 2 atoms in the primitive cell, 10.75 Å³ per atom, 5.48 g/cm³", "Neighbours: Mn has 6 O at 2.21 Å [MnO₆ octahedron]. O has 6 Mn at 2.21 Å. The shortest Mn–Mn distance is 3.12 Å.", "Formation energy: −1.873 eV per atom, from antiferromagnetic δ-Mn (space group Im-3m, lower in r²SCAN than its usual form) and O₂ molecules.", "Cohesive energy: 4.91 eV per atom, from free atoms. The elements' own are Mn 3.23, O 2.84.", "Magnetism: antiferromagnetic, with no net moment. Spins are opposed in half of the Mn–Mn pairs at 3.12 Å and in all at 4.41 Å. The spins form alternating (111) layers, 2.5 Å apart. The pairs that O bridges at over 140° are Mn–O–Mn at 4.41 Å (180°), all opposed. The moments within atomic spheres, whose radii are about 0.4 of each atom's shortest bond and so grow with it, are Mn ±4.17 μB.", "This is the lowest state found from six collinear starts. On the structure relaxed from parallel spins, rougher runs with fewer k-points give the states these energies in meV per Mn, by the share of Mn–Mn pairs that are opposed: this order (half at 3.15 Å and all at 4.45 Å), −105; 2/3 at 3.15 Å and 1/3 at 4.45 Å, −81; 1/4 at 3.15 Å and half at 4.45 Å, −58; 2/3 at 3.15 Å and none at 4.45 Å, −55; parallel, 0. With each relaxed and with the full k-points, this state lies 116 meV per Mn below parallel spins. The list leaves out further states, from −53 up. In the list, the state at 0 is a metal.", "This order strains the crystal by up to 2.0%, which is averaged out in the structure above.", "Band gap (r²SCAN): 1.70 eV, indirect. The least direct gap is 2.33 eV. That is in the zone of the magnetic cell, which is twice as large as the crystal's primitive cell and folds its bands."]}, "run_times": {"this_calculation": ["r²SCAN single point, 10 runs (spin-polarised): from 1 s (2 atoms, 7×7×7 k-mesh) to 14 s (4 atoms, 512 k-points, light settings) on 4 vCPUs (Intel Xeon), summing to 55 s.", "r²SCAN relaxation, 3 runs (spin-polarised): from 13 s (4 atoms, 196 k-points, 5 steps) to 44 s (2 atoms, 16×16×16 k-mesh, 4 steps) on 4 vCPUs (Intel Xeon), summing to 74 s.", "r²SCAN single point with band energies, 2 runs (4 atoms, 864 k-points, spin-polarised): 4 s (bands at 37 k-points) and 5 s (bands at 150 k-points) on 4 vCPUs (Intel Xeon).", "Together these used 9.2 vCPU-minutes."]}}